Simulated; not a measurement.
{"material": "amorphous Lu₀.₇Hf₀.₃O₁.₆₅ on GaN", "family": "amorphous insulators on GaN and silicon carbide", "design": {"channel": "GaN", "host": "Lu", "guest": "Hf", "share": 0.3, "nitrogen": 0}, "what": "one periodic stack of partly crystallised Lu₀.₇Hf₀.₃O₁.₆₅ and GaN(0001), with two interfaces", "formula": "Ga120Hf12Lu28H18N120O75", "method": "Quenched from the melt with the learned potential PET-MAD, and partly relaxed in r²SCAN with the channel's inner planes held. The barriers use this stack's line-up, HSE06 edges for the channel, and dielectric-dependent PBE0 edges for the vibrating glass. The channel is two mirrored halves, whose backs are capped with hydrogen and face each other across a gap.", "check_against_measurements": {"summary": "Barriers for holes were compared with 18 photoemission values from three groups, mostly of simple oxides on GaN. A change of insulator within one group's values was 0.63 eV off, against 1.03 eV for predicting no change, but among the metal oxides alone it was hardly better than predicting no change. Barriers for electrons failed the same check (1.6 eV off, no better than no change), and oxynitrides, the interface's own dipole and the other properties are unchecked.", "properties": {"barrier for holes": {"bar": "missed, with an error in a change of 0.63 eV, where 0.5 was allowed and predicting no change gives 1.03", "least_change_taken_as_resolved": "0.65 eV"}}, "failed": {"barrier for electrons": "an error in a change of 1.63 eV, against a bar of 0.50 and 1.60 for predicting no change"}}, "known_limit": "Against 12 measured cases on GaN and SiC, ten of this method's conduction edges were within about 0.8 eV, as often high as low. MgO's was about 3 eV too low, and that of an oxide of Al and Ti 1.5 eV too high. So a change in the barrier for electrons between insulators was no better than predicting none.", "caveats": ["By our own rule, a cell is partly crystallised if its cations' strongest Bragg peak is over half a perfect crystal's. Glassy ones have 0.15 to 0.4 of it, and some lie between.", "The hybrid's gaps of these glasses can miss those of real films by about 2 eV either way. Silica's is 9.9 eV against a measured 8.9 (Afanas'ev and Stesmans, 2000), and MgO's barriers on GaN are 2.3 eV for holes and 0.1 for electrons, against a measured 1.2 and 2.8 (Supardan and colleagues, 2019)."], "quench_ps": 13.8, "partly_crystallised": true, "strongest_bragg_peak_of_the_cations": 0.75, "barriers_ev": {"electrons": 0.953, "holes": 1.686}, "r2scan_gap_at_one_k_point_ev": 2.408, "largest_force_left_ev_angstrom": 0.054, "structure_from_learned_potential": {"lattice_angstrom": [[9.567, 5.524, 0.0], [-9.567, 5.524, 0.0], [0.0, 0.0, 44.788]], "sites_fractional": [["Ga", 0.9997, 0.5008, 0.627], ["Ga", 0.1657, 0.8341, 0.6244], ["Ga", 0.9996, 0.0007, 0.6258], ["Ga", 0.1648, 0.3318, 0.6247], ["Ga", 0.3318, 0.6656, 0.6265], ["Ga", 0.3333, 0.1654, 0.6259], ["Ga", 0.5001, 0.5007, 0.6266], ["Ga", 0.6668, 0.8326, 0.6263], ["Ga", 0.4997, 0.0016, 0.6267], ["Ga", 0.6655, 0.3316, 0.6261], ["Ga", 0.8311, 0.6636, 0.6271], ["Ga", 0.8331, 0.1653, 0.6259], ["N", 0.1658, 0.6668, 0.6117], ["N", 0.3344, 0.0001, 0.6114], ["N", 0.1677, 0.166, 0.6116], ["N", 0.3324, 0.4992, 0.6119], ["N", 0.499, 0.8337, 0.6129], ["N", 0.4988, 0.333, 0.6124], ["N", 0.6662, 0.6664, 0.6119], ["N", 0.8333, 0.9988, 0.6117], ["N", 0.6671, 0.1661, 0.6119], ["N", 0.832, 0.4981, 0.6121], ["N", 0.9964, 0.832, 0.6122], ["N", 0.9983, 0.3338, 0.6121], ["Ga", 0.1665, 0.6662, 0.5684], ["Ga", 0.334, 0.0002, 0.5681], ["Ga", 0.167, 0.1665, 0.5681], ["Ga", 0.3336, 0.5002, 0.5685], ["Ga", 0.4999, 0.8334, 0.5689], ["Ga", 0.5, 0.3336, 0.5687], ["Ga", 0.6668, 0.6666, 0.5686], ["Ga", 0.8333, 0.9997, 0.5683], ["Ga", 0.6668, 0.1666, 0.5685], ["Ga", 0.8333, 0.4999, 0.5687], ["Ga", 0.9989, 0.8328, 0.5685], ["Ga", 0.9995, 0.3337, 0.5685], ["N", 0.0, 0.5, 0.5542], ["N", 0.1667, 0.8333, 0.5542], ["N", 0.0, 0.0, 0.5542], ["N", 0.1667, 0.3333, 0.5542], ["N", 0.3333, 0.6667, 0.5542], ["N", 0.3333, 0.1667, 0.5542], ["N", 0.5, 0.5, 0.5542], ["N", 0.6667, 0.8333, 0.5542], ["N", 0.5, 0.0, 0.5542], ["N", 0.6667, 0.3333, 0.5542], ["N", 0.8333, 0.6667, 0.5542], ["N", 0.8333, 0.1667, 0.5542], ["Ga", 0.0, 0.5, 0.5105], ["Ga", 0.1667, 0.8333, 0.5105], ["Ga", 0.0, 0.0, 0.5105], ["Ga", 0.1667, 0.3333, 0.5105], ["Ga", 0.3333, 0.6667, 0.5105], ["Ga", 0.3333, 0.1667, 0.5105], ["Ga", 0.5, 0.5, 0.5105], ["Ga", 0.6667, 0.8333, 0.5105], ["Ga", 0.5, 0.0, 0.5105], ["Ga", 0.6667, 0.3333, 0.5105], ["Ga", 0.8333, 0.6667, 0.5105], ["Ga", 0.8333, 0.1667, 0.5105], ["N", 0.1667, 0.6667, 0.4962], ["N", 0.3333, 1.0, 0.4962], ["N", 0.1667, 0.1667, 0.4962], ["N", 0.3333, 0.5, 0.4962], ["N", 0.5, 0.8333, 0.4962], ["N", 0.5, 0.3333, 0.4962], ["N", 0.6667, 0.6667, 0.4962], ["N", 0.8333, 1.0, 0.4962], ["N", 0.6667, 0.1667, 0.4962], ["N", 0.8333, 0.5, 0.4962], ["N", 0.0, 0.8333, 0.4962], ["N", 1.0, 0.3333, 0.4962], ["Ga", 0.1667, 0.6667, 0.4525], ["Ga", 0.3333, 1.0, 0.4525], ["Ga", 0.1667, 0.1667, 0.4525], ["Ga", 0.3333, 0.5, 0.4525], ["Ga", 0.5, 0.8333, 0.4525], ["Ga", 0.5, 0.3333, 0.4525], ["Ga", 0.6667, 0.6667, 0.4525], ["Ga", 0.8333, 1.0, 0.4525], ["Ga", 0.6667, 0.1667, 0.4525], ["Ga", 0.8333, 0.5, 0.4525], ["Ga", 0.0, 0.8333, 0.4525], ["Ga", 1.0, 0.3333, 0.4525], ["N", 0.0, 0.5, 0.4382], ["N", 0.1667, 0.8333, 0.4382], ["N", 0.0, 0.0, 0.4382], ["N", 0.1667, 0.3333, 0.4382], ["N", 0.3333, 0.6667, 0.4382], ["N", 0.3333, 0.1667, 0.4382], ["N", 0.5, 0.5, 0.4382], ["N", 0.6667, 0.8333, 0.4382], ["N", 0.5, 0.0, 0.4382], ["N", 0.6667, 0.3333, 0.4382], ["N", 0.8333, 0.6667, 0.4382], ["N", 0.8333, 0.1667, 0.4382], ["Ga", 0.0, 0.5, 0.3945], ["Ga", 0.1667, 0.8333, 0.3945], ["Ga", 0.0, 0.0, 0.3945], ["Ga", 0.1667, 0.3333, 0.3945], ["Ga", 0.3333, 0.6667, 0.3945], ["Ga", 0.3333, 0.1667, 0.3945], ["Ga", 0.5, 0.5, 0.3945], ["Ga", 0.6667, 0.8333, 0.3945], ["Ga", 0.5, 0.0, 0.3945], ["Ga", 0.6667, 0.3333, 0.3945], ["Ga", 0.8333, 0.6667, 0.3945], ["Ga", 0.8333, 0.1667, 0.3945], ["N", 0.1667, 0.6667, 0.3802], ["N", 0.3333, 1.0, 0.3802], ["N", 0.1667, 0.1667, 0.3802], ["N", 0.3333, 0.5, 0.3802], ["N", 0.5, 0.8333, 0.3802], ["N", 0.5, 0.3333, 0.3802], ["N", 0.6667, 0.6667, 0.3802], ["N", 0.8333, 1.0, 0.3802], ["N", 0.6667, 0.1667, 0.3802], ["N", 0.8333, 0.5, 0.3802], ["N", 0.0, 0.8333, 0.3802], ["N", 1.0, 0.3333, 0.3802], ["H", 0.3333, 1.0, 0.3574], ["H", 0.1667, 0.1667, 0.3574], ["H", 0.3333, 0.5, 0.3574], ["H", 0.5, 0.8333, 0.3574], ["H", 0.6667, 0.6667, 0.3574], ["H", 0.6667, 0.1667, 0.3574], ["H", 0.8333, 0.5, 0.3574], ["H", 0.0, 0.8333, 0.3574], ["H", 1.0, 0.3333, 0.3574], ["Ga", 0.9988, 0.4994, 0.0002], ["Ga", 0.1681, 0.8336, 0.0017], ["Ga", 0.9964, 0.0034, 0.9989], ["Ga", 0.1673, 0.332, 0.0003], ["Ga", 0.3316, 0.662, 0.9981], ["Ga", 0.3294, 0.1652, 0.0004], ["Ga", 0.5025, 0.5023, 0.9999], ["Ga", 0.6645, 0.8349, 0.0013], ["Ga", 0.4991, 0.0001, 0.9994], ["Ga", 0.6636, 0.3323, 0.0018], ["Ga", 0.8331, 0.6693, 0.0001], ["Ga", 0.8294, 0.1656, 0.9992], ["N", 0.167, 0.6647, 0.0143], ["N", 0.3351, 0.0009, 0.0149], ["N", 0.1639, 0.1651, 0.0148], ["N", 0.3342, 0.4993, 0.0142], ["N", 0.495, 0.8312, 0.0136], ["N", 0.4962, 0.3338, 0.0144], ["N", 0.6669, 0.669, 0.0147], ["N", 0.8308, 0.001, 0.0145], ["N", 0.6654, 0.1657, 0.0146], ["N", 0.8325, 0.5018, 0.0144], ["N", 0.9993, 0.8362, 0.0137], ["N", 0.9978, 0.3315, 0.0135], ["Ga", 0.1672, 0.6662, 0.0578], ["Ga", 0.3342, 0.0005, 0.0581], ["Ga", 0.1663, 0.1662, 0.058], ["Ga", 0.3336, 0.5002, 0.0577], ["Ga", 0.4987, 0.8328, 0.0575], ["Ga", 0.4991, 0.3335, 0.058], ["Ga", 0.6667, 0.6668, 0.0581], ["Ga", 0.8337, 0.0006, 0.0579], ["Ga", 0.6667, 0.1661, 0.058], ["Ga", 0.8336, 0.5006, 0.0579], ["Ga", 0.9998, 0.8341, 0.0576], ["Ga", 0.9996, 0.3328, 0.0575], ["N", 0.0, 0.5, 0.0723], ["N", 0.1667, 0.8333, 0.0723], ["N", 0.0, 0.0, 0.0723], ["N", 0.1667, 0.3333, 0.0723], ["N", 0.3333, 0.6667, 0.0723], ["N", 0.3333, 0.1667, 0.0723], ["N", 0.5, 0.5, 0.0723], ["N", 0.6667, 0.8333, 0.0723], ["N", 0.5, 0.0, 0.0723], ["N", 0.6667, 0.3333, 0.0723], ["N", 0.8333, 0.6667, 0.0723], ["N", 0.8333, 0.1667, 0.0723], ["Ga", 0.0, 0.5, 0.116], ["Ga", 0.1667, 0.8333, 0.116], ["Ga", 0.0, 0.0, 0.116], ["Ga", 0.1667, 0.3333, 0.116], ["Ga", 0.3333, 0.6667, 0.116], ["Ga", 0.3333, 0.1667, 0.116], ["Ga", 0.5, 0.5, 0.116], ["Ga", 0.6667, 0.8333, 0.116], ["Ga", 0.5, 0.0, 0.116], ["Ga", 0.6667, 0.3333, 0.116], ["Ga", 0.8333, 0.6667, 0.116], ["Ga", 0.8333, 0.1667, 0.116], ["N", 0.1667, 0.6667, 0.1303], ["N", 0.3333, 1.0, 0.1303], ["N", 0.1667, 0.1667, 0.1303], ["N", 0.3333, 0.5, 0.1303], ["N", 0.5, 0.8333, 0.1303], ["N", 0.5, 0.3333, 0.1303], ["N", 0.6667, 0.6667, 0.1303], ["N", 0.8333, 1.0, 0.1303], ["N", 0.6667, 0.1667, 0.1303], ["N", 0.8333, 0.5, 0.1303], ["N", 0.0, 0.8333, 0.1303], ["N", 1.0, 0.3333, 0.1303], ["Ga", 0.1667, 0.6667, 0.174], ["Ga", 0.3333, 1.0, 0.174], ["Ga", 0.1667, 0.1667, 0.174], ["Ga", 0.3333, 0.5, 0.174], ["Ga", 0.5, 0.8333, 0.174], ["Ga", 0.5, 0.3333, 0.174], ["Ga", 0.6667, 0.6667, 0.174], ["Ga", 0.8333, 1.0, 0.174], ["Ga", 0.6667, 0.1667, 0.174], ["Ga", 0.8333, 0.5, 0.174], ["Ga", 0.0, 0.8333, 0.174], ["Ga", 1.0, 0.3333, 0.174], ["N", 0.0, 0.5, 0.1883], ["N", 0.1667, 0.8333, 0.1883], ["N", 0.0, 0.0, 0.1883], ["N", 0.1667, 0.3333, 0.1883], ["N", 0.3333, 0.6667, 0.1883], ["N", 0.3333, 0.1667, 0.1883], ["N", 0.5, 0.5, 0.1883], ["N", 0.6667, 0.8333, 0.1883], ["N", 0.5, 0.0, 0.1883], ["N", 0.6667, 0.3333, 0.1883], ["N", 0.8333, 0.6667, 0.1883], ["N", 0.8333, 0.1667, 0.1883], ["Ga", 0.0, 0.5, 0.232], ["Ga", 0.1667, 0.8333, 0.232], ["Ga", 0.0, 0.0, 0.232], ["Ga", 0.1667, 0.3333, 0.232], ["Ga", 0.3333, 0.6667, 0.232], ["Ga", 0.3333, 0.1667, 0.232], ["Ga", 0.5, 0.5, 0.232], ["Ga", 0.6667, 0.8333, 0.232], ["Ga", 0.5, 0.0, 0.232], ["Ga", 0.6667, 0.3333, 0.232], ["Ga", 0.8333, 0.6667, 0.232], ["Ga", 0.8333, 0.1667, 0.232], ["N", 0.1667, 0.6667, 0.2462], ["N", 0.3333, 1.0, 0.2462], ["N", 0.1667, 0.1667, 0.2462], ["N", 0.3333, 0.5, 0.2462], ["N", 0.5, 0.8333, 0.2462], ["N", 0.5, 0.3333, 0.2462], ["N", 0.6667, 0.6667, 0.2462], ["N", 0.8333, 1.0, 0.2462], ["N", 0.6667, 0.1667, 0.2462], ["N", 0.8333, 0.5, 0.2462], ["N", 0.0, 0.8333, 0.2462], ["N", 1.0, 0.3333, 0.2462], ["H", 0.3333, 1.0, 0.269], ["H", 0.1667, 0.1667, 0.269], ["H", 0.3333, 0.5, 0.269], ["H", 0.5, 0.8333, 0.269], ["H", 0.6667, 0.6667, 0.269], ["H", 0.6667, 0.1667, 0.269], ["H", 0.8333, 0.5, 0.269], ["H", 0.0, 0.8333, 0.269], ["H", 1.0, 0.3333, 0.269], ["Lu", 0.0072, 0.2001, 0.9308], ["Lu", 0.3326, 0.4741, 0.9307], ["O", 0.1536, 0.322, 0.6662], ["O", 0.0469, 0.1483, 0.7805], ["Lu", 0.1643, 0.6713, 0.9352], ["O", 0.4953, 0.5124, 0.6676], ["O", 0.0047, 0.11, 0.8408], ["O", 0.4836, 0.5306, 0.7271], ["Lu", 0.6916, 0.2074, 0.8751], ["Lu", 0.1657, 0.6854, 0.6928], ["Lu", 0.4991, 0.7245, 0.869], ["O", 0.2396, 0.0516, 0.781], ["Lu", 0.6183, 0.4706, 0.7579], ["Hf", 0.1287, 0.5124, 0.8713], ["Lu", 0.1027, 0.4698, 0.7514], ["O", 0.6624, 0.3423, 0.904], ["O", 0.4211, 0.856, 0.8429], ["O", 0.5675, 0.622, 0.7855], ["Lu", 0.4277, 0.1915, 0.8108], ["O", 0.3933, 0.3309, 0.898], ["O", 0.8367, 0.1268, 0.7233], ["O", 0.6823, 0.8516, 0.9037], ["O", 0.8223, 0.5795, 0.7886], ["O", 0.8205, 0.1286, 0.8978], ["Hf", 0.8171, 0.419, 0.8127], ["O", 0.9048, 0.8498, 0.7833], ["O", 0.293, 0.6913, 0.8943], ["O", 0.5195, 0.014, 0.9577], ["O", 0.9982, 0.5182, 0.668], ["O", 0.3166, 0.637, 0.9568], ["O", 0.6544, 0.3298, 0.9612], ["O", 0.9258, 0.8253, 0.8491], ["Lu", 0.9408, 0.2183, 0.8111], ["O", 0.53, 0.0431, 0.7256], ["O", 0.3058, 0.5631, 0.8429], ["O", 0.7639, 0.0607, 0.7826], ["O", 0.6547, 0.3214, 0.6676], ["O", 0.2745, 0.5242, 0.7836], ["O", 0.9814, 0.5287, 0.8973], ["Lu", 0.3272, 0.9431, 0.7564], ["O", 0.4445, 0.809, 0.7812], ["Lu", 0.0724, 0.9958, 0.8129], ["Hf", 0.5848, 0.4474, 0.8778], ["Hf", 0.9549, 0.6814, 0.8732], ["O", 0.2988, 0.2894, 0.8347], ["O", 0.5185, 0.5896, 0.9016], ["O", 0.1586, 0.7451, 0.7785], ["Lu", 0.5925, 0.9662, 0.8126], ["O", 0.247, 0.0272, 0.8443], ["O", 0.1466, 0.3842, 0.8998], ["Lu", 0.1408, 0.9783, 0.9357], ["Lu", 0.3, 0.8952, 0.8755], ["O", 0.5418, 0.0326, 0.8996], ["O", 0.6449, 0.3247, 0.7262], ["Lu", 0.6859, 0.1889, 0.7583], ["O", 0.5139, 0.0256, 0.6682], ["O", 0.6701, 0.8353, 0.6676], ["O", 0.7698, 0.621, 0.901], ["O", 0.9965, 0.4172, 0.8358], ["Lu", 0.974, 0.7137, 0.755], ["Lu", 0.2631, 0.6999, 0.8119], ["Hf", 0.4689, 0.681, 0.7529], ["Lu", 0.8165, 0.4882, 0.9359], ["O", 0.3106, 0.0656, 0.9019], ["O", 0.1744, 0.3274, 0.9594], ["O", 0.9935, 0.507, 0.9589], ["O", 0.4054, 0.3438, 0.7804], ["O", 0.9089, 0.3599, 0.7783], ["O", 0.312, 0.6504, 0.6674], ["O", 0.6447, 0.8252, 0.7305], ["Lu", 0.8618, 0.9714, 0.8724], ["O", 0.7888, 0.5253, 0.8475], ["O", 0.8112, 0.6437, 0.6679], ["O", 0.1444, 0.3321, 0.7243], ["O", 0.022, 0.0249, 0.6674], ["O", 0.3338, 0.1452, 0.6677], ["O", 0.8157, 0.6655, 0.9582], ["Lu", 0.4896, 0.1727, 0.9333], ["O", 0.9988, 0.5563, 0.7268], ["O", 0.7392, 0.1952, 0.8296], ["O", 0.1233, 0.6992, 0.8493], ["O", 0.0675, 0.08, 0.8992], ["Hf", 0.2456, 0.1711, 0.8741], ["O", 0.5193, 0.5325, 0.9583], ["Lu", 0.8203, 0.4864, 0.6948], ["O", 0.9951, 0.0204, 0.9578], ["Hf", 0.5043, 0.1745, 0.6949], ["O", 0.8374, 0.1462, 0.667], ["O", 0.0982, 0.8068, 0.9031], ["O", 0.3296, 0.1224, 0.7228], ["Hf", 0.0015, 0.1766, 0.6931], ["O", 0.5533, 0.5592, 0.8432], ["Hf", 0.6709, 0.692, 0.9337], ["Lu", 0.3184, 0.4873, 0.6921], ["O", 0.1475, 0.8466, 0.7228], ["O", 0.1736, 0.8332, 0.9609], ["Hf", 0.6647, 0.9978, 0.9315], ["O", 0.5382, 0.2712, 0.8528], ["O", 0.6403, 0.3243, 0.789], ["O", 0.6618, 0.8414, 0.9594], ["O", 0.7803, 0.6225, 0.7275], ["Hf", 0.1641, 0.9947, 0.6927], ["Lu", 0.6559, 0.9847, 0.6947], ["Lu", 0.2238, 0.2056, 0.7526], ["O", 0.319, 0.1444, 0.9596], ["Hf", 0.3871, 0.4711, 0.8131], ["O", 0.2948, 0.6337, 0.7266], ["Lu", 0.8613, 0.9844, 0.7542], ["Lu", 0.6636, 0.6714, 0.6941], ["O", 0.1635, 0.8462, 0.6656], ["Lu", 0.7508, 0.7028, 0.8175], ["O", 0.046, 0.0492, 0.7223], ["O", 0.4957, 0.0642, 0.7874], ["O", 0.8192, 0.1486, 0.957], ["O", 0.6848, 0.8571, 0.8394]]}, "structure_after_r2scan": {"lattice_angstrom": [[9.567, 5.524, 0.0], [-9.567, 5.524, 0.0], [0.0, 0.0, 44.788]], "sites_fractional": [["Ga", 0.0004, 0.502, 0.6267], ["Ga", 0.1668, 0.8353, 0.6244], ["Ga", 0.001, 0.0019, 0.6261], ["Ga", 0.1661, 0.333, 0.625], ["Ga", 0.3325, 0.6662, 0.6264], ["Ga", 0.3347, 0.1663, 0.626], ["Ga", 0.5004, 0.5015, 0.6267], ["Ga", 0.6677, 0.8332, 0.6264], ["Ga", 0.5014, 0.0025, 0.6267], ["Ga", 0.6662, 0.3326, 0.6259], ["Ga", 0.8316, 0.6645, 0.627], ["Ga", 0.8346, 0.1663, 0.6262], ["N", 0.1669, 0.6681, 0.6117], ["N", 0.3357, 0.0011, 0.6115], ["N", 0.1689, 0.167, 0.6117], ["N", 0.3331, 0.5, 0.6119], ["N", 0.5002, 0.8346, 0.6129], ["N", 0.4997, 0.3341, 0.6124], ["N", 0.6667, 0.667, 0.612], ["N", 0.8345, 0.9998, 0.6119], ["N", 0.6688, 0.1672, 0.612], ["N", 0.8326, 0.4991, 0.612], ["N", 0.9976, 0.8333, 0.6124], ["N", 0.9996, 0.3346, 0.6122], ["Ga", 0.1667, 0.6665, 0.5684], ["Ga", 0.3342, 0.0004, 0.5682], ["Ga", 0.1672, 0.1667, 0.5683], ["Ga", 0.3336, 0.5002, 0.5685], ["Ga", 0.5, 0.8336, 0.569], ["Ga", 0.5, 0.3337, 0.5687], ["Ga", 0.6668, 0.6667, 0.5687], ["Ga", 0.8335, 0.9998, 0.5685], ["Ga", 0.6671, 0.1668, 0.5686], ["Ga", 0.8333, 0.5, 0.5687], ["Ga", 0.9989, 0.8331, 0.5686], ["Ga", 0.9997, 0.3337, 0.5686], ["N", 0.0, 0.5, 0.5542], ["N", 0.1667, 0.8333, 0.5542], ["N", 0.0, 0.0, 0.5542], ["N", 0.1667, 0.3333, 0.5542], ["N", 0.3333, 0.6667, 0.5542], ["N", 0.3333, 0.1667, 0.5542], ["N", 0.5, 0.5, 0.5542], ["N", 0.6667, 0.8333, 0.5542], ["N", 0.5, 0.0, 0.5542], ["N", 0.6667, 0.3333, 0.5542], ["N", 0.8333, 0.6667, 0.5542], ["N", 0.8333, 0.1667, 0.5542], ["Ga", 0.0, 0.5, 0.5105], ["Ga", 0.1667, 0.8333, 0.5105], ["Ga", 0.0, 0.0, 0.5105], ["Ga", 0.1667, 0.3333, 0.5105], ["Ga", 0.3333, 0.6667, 0.5105], ["Ga", 0.3333, 0.1667, 0.5105], ["Ga", 0.5, 0.5, 0.5105], ["Ga", 0.6667, 0.8333, 0.5105], ["Ga", 0.5, 0.0, 0.5105], ["Ga", 0.6667, 0.3333, 0.5105], ["Ga", 0.8333, 0.6667, 0.5105], ["Ga", 0.8333, 0.1667, 0.5105], ["N", 0.1667, 0.6667, 0.4962], ["N", 0.3333, 1.0, 0.4962], ["N", 0.1667, 0.1667, 0.4962], ["N", 0.3333, 0.5, 0.4962], ["N", 0.5, 0.8333, 0.4962], ["N", 0.5, 0.3333, 0.4962], ["N", 0.6667, 0.6667, 0.4962], ["N", 0.8333, 1.0, 0.4962], ["N", 0.6667, 0.1667, 0.4962], ["N", 0.8333, 0.5, 0.4962], ["N", 0.0, 0.8333, 0.4962], ["N", 1.0, 0.3333, 0.4962], ["Ga", 0.1667, 0.6667, 0.4525], ["Ga", 0.3333, 1.0, 0.4525], ["Ga", 0.1667, 0.1667, 0.4525], ["Ga", 0.3333, 0.5, 0.4525], ["Ga", 0.5, 0.8333, 0.4525], ["Ga", 0.5, 0.3333, 0.4525], ["Ga", 0.6667, 0.6667, 0.4525], ["Ga", 0.8333, 1.0, 0.4525], ["Ga", 0.6667, 0.1667, 0.4525], ["Ga", 0.8333, 0.5, 0.4525], ["Ga", 0.0, 0.8333, 0.4525], ["Ga", 1.0, 0.3333, 0.4525], ["N", 0.0, 0.5, 0.4382], ["N", 0.1667, 0.8333, 0.4382], ["N", 0.0, 0.0, 0.4382], ["N", 0.1667, 0.3333, 0.4382], ["N", 0.3333, 0.6667, 0.4382], ["N", 0.3333, 0.1667, 0.4382], ["N", 0.5, 0.5, 0.4382], ["N", 0.6667, 0.8333, 0.4382], ["N", 0.5, 0.0, 0.4382], ["N", 0.6667, 0.3333, 0.4382], ["N", 0.8333, 0.6667, 0.4382], ["N", 0.8333, 0.1667, 0.4382], ["Ga", 0.0, 0.5, 0.3945], ["Ga", 0.1667, 0.8333, 0.3945], ["Ga", 0.0, 0.0, 0.3945], ["Ga", 0.1667, 0.3333, 0.3945], ["Ga", 0.3333, 0.6667, 0.3945], ["Ga", 0.3333, 0.1667, 0.3945], ["Ga", 0.5, 0.5, 0.3945], ["Ga", 0.6667, 0.8333, 0.3945], ["Ga", 0.5, 0.0, 0.3945], ["Ga", 0.6667, 0.3333, 0.3945], ["Ga", 0.8333, 0.6667, 0.3945], ["Ga", 0.8333, 0.1667, 0.3945], ["N", 0.1667, 0.6667, 0.3802], ["N", 0.3333, 1.0, 0.3802], ["N", 0.1667, 0.1667, 0.3802], ["N", 0.3333, 0.5, 0.3802], ["N", 0.5, 0.8333, 0.3802], ["N", 0.5, 0.3333, 0.3802], ["N", 0.6667, 0.6667, 0.3802], ["N", 0.8333, 1.0, 0.3802], ["N", 0.6667, 0.1667, 0.3802], ["N", 0.8333, 0.5, 0.3802], ["N", 0.0, 0.8333, 0.3802], ["N", 1.0, 0.3333, 0.3802], ["H", 0.3333, 1.0, 0.3574], ["H", 0.1667, 0.1667, 0.3574], ["H", 0.3333, 0.5, 0.3574], ["H", 0.5, 0.8333, 0.3574], ["H", 0.6667, 0.6667, 0.3574], ["H", 0.6667, 0.1667, 0.3574], ["H", 0.8333, 0.5, 0.3574], ["H", 0.0, 0.8333, 0.3574], ["H", 1.0, 0.3333, 0.3574], ["Ga", 0.9997, 0.4993, 0.0005], ["Ga", 0.1692, 0.8331, 0.0021], ["Ga", 0.9977, 0.0023, 0.9992], ["Ga", 0.1686, 0.3318, 0.0003], ["Ga", 0.3322, 0.6619, 0.9985], ["Ga", 0.3308, 0.1649, 0.0004], ["Ga", 0.5029, 0.5022, 0.0], ["Ga", 0.6653, 0.8343, 0.0015], ["Ga", 0.5006, 0.0002, 0.9995], ["Ga", 0.6644, 0.3323, 0.0018], ["Ga", 0.8338, 0.6686, 0.0004], ["Ga", 0.8307, 0.165, 0.9994], ["N", 0.1678, 0.6642, 0.0146], ["N", 0.3365, 0.0008, 0.0149], ["N", 0.1652, 0.1648, 0.0148], ["N", 0.335, 0.4991, 0.0143], ["N", 0.4963, 0.8312, 0.0137], ["N", 0.4973, 0.3337, 0.0144], ["N", 0.6678, 0.6688, 0.0148], ["N", 0.832, 0.0004, 0.0145], ["N", 0.6669, 0.1658, 0.0147], ["N", 0.8333, 0.5014, 0.0145], ["N", 0.0004, 0.8355, 0.0139], ["N", 0.999, 0.3311, 0.0135], ["Ga", 0.1673, 0.6661, 0.0579], ["Ga", 0.3345, 0.0006, 0.0581], ["Ga", 0.1665, 0.1663, 0.0579], ["Ga", 0.3336, 0.5001, 0.0577], ["Ga", 0.4987, 0.8329, 0.0576], ["Ga", 0.4991, 0.3335, 0.0579], ["Ga", 0.6668, 0.6668, 0.0581], ["Ga", 0.8337, 0.0004, 0.0579], ["Ga", 0.6668, 0.1661, 0.058], ["Ga", 0.8336, 0.5006, 0.058], ["Ga", 0.9998, 0.834, 0.0577], ["Ga", 0.9997, 0.3328, 0.0575], ["N", 0.0, 0.5, 0.0723], ["N", 0.1667, 0.8333, 0.0723], ["N", 0.0, 0.0, 0.0723], ["N", 0.1667, 0.3333, 0.0723], ["N", 0.3333, 0.6667, 0.0723], ["N", 0.3333, 0.1667, 0.0723], ["N", 0.5, 0.5, 0.0723], ["N", 0.6667, 0.8333, 0.0723], ["N", 0.5, 0.0, 0.0723], ["N", 0.6667, 0.3333, 0.0723], ["N", 0.8333, 0.6667, 0.0723], ["N", 0.8333, 0.1667, 0.0723], ["Ga", 0.0, 0.5, 0.116], ["Ga", 0.1667, 0.8333, 0.116], ["Ga", 0.0, 0.0, 0.116], ["Ga", 0.1667, 0.3333, 0.116], ["Ga", 0.3333, 0.6667, 0.116], ["Ga", 0.3333, 0.1667, 0.116], ["Ga", 0.5, 0.5, 0.116], ["Ga", 0.6667, 0.8333, 0.116], ["Ga", 0.5, 0.0, 0.116], ["Ga", 0.6667, 0.3333, 0.116], ["Ga", 0.8333, 0.6667, 0.116], ["Ga", 0.8333, 0.1667, 0.116], ["N", 0.1667, 0.6667, 0.1303], ["N", 0.3333, 1.0, 0.1303], ["N", 0.1667, 0.1667, 0.1303], ["N", 0.3333, 0.5, 0.1303], ["N", 0.5, 0.8333, 0.1303], ["N", 0.5, 0.3333, 0.1303], ["N", 0.6667, 0.6667, 0.1303], ["N", 0.8333, 1.0, 0.1303], ["N", 0.6667, 0.1667, 0.1303], ["N", 0.8333, 0.5, 0.1303], ["N", 0.0, 0.8333, 0.1303], ["N", 1.0, 0.3333, 0.1303], ["Ga", 0.1667, 0.6667, 0.174], ["Ga", 0.3333, 1.0, 0.174], ["Ga", 0.1667, 0.1667, 0.174], ["Ga", 0.3333, 0.5, 0.174], ["Ga", 0.5, 0.8333, 0.174], ["Ga", 0.5, 0.3333, 0.174], ["Ga", 0.6667, 0.6667, 0.174], ["Ga", 0.8333, 1.0, 0.174], ["Ga", 0.6667, 0.1667, 0.174], ["Ga", 0.8333, 0.5, 0.174], ["Ga", 0.0, 0.8333, 0.174], ["Ga", 1.0, 0.3333, 0.174], ["N", 0.0, 0.5, 0.1883], ["N", 0.1667, 0.8333, 0.1883], ["N", 0.0, 0.0, 0.1883], ["N", 0.1667, 0.3333, 0.1883], ["N", 0.3333, 0.6667, 0.1883], ["N", 0.3333, 0.1667, 0.1883], ["N", 0.5, 0.5, 0.1883], ["N", 0.6667, 0.8333, 0.1883], ["N", 0.5, 0.0, 0.1883], ["N", 0.6667, 0.3333, 0.1883], ["N", 0.8333, 0.6667, 0.1883], ["N", 0.8333, 0.1667, 0.1883], ["Ga", 0.0, 0.5, 0.232], ["Ga", 0.1667, 0.8333, 0.232], ["Ga", 0.0, 0.0, 0.232], ["Ga", 0.1667, 0.3333, 0.232], ["Ga", 0.3333, 0.6667, 0.232], ["Ga", 0.3333, 0.1667, 0.232], ["Ga", 0.5, 0.5, 0.232], ["Ga", 0.6667, 0.8333, 0.232], ["Ga", 0.5, 0.0, 0.232], ["Ga", 0.6667, 0.3333, 0.232], ["Ga", 0.8333, 0.6667, 0.232], ["Ga", 0.8333, 0.1667, 0.232], ["N", 0.1667, 0.6667, 0.2462], ["N", 0.3333, 1.0, 0.2462], ["N", 0.1667, 0.1667, 0.2462], ["N", 0.3333, 0.5, 0.2462], ["N", 0.5, 0.8333, 0.2462], ["N", 0.5, 0.3333, 0.2462], ["N", 0.6667, 0.6667, 0.2462], ["N", 0.8333, 1.0, 0.2462], ["N", 0.6667, 0.1667, 0.2462], ["N", 0.8333, 0.5, 0.2462], ["N", 0.0, 0.8333, 0.2462], ["N", 1.0, 0.3333, 0.2462], ["H", 0.3333, 1.0, 0.269], ["H", 0.1667, 0.1667, 0.269], ["H", 0.3333, 0.5, 0.269], ["H", 0.5, 0.8333, 0.269], ["H", 0.6667, 0.6667, 0.269], ["H", 0.6667, 0.1667, 0.269], ["H", 0.8333, 0.5, 0.269], ["H", 0.0, 0.8333, 0.269], ["H", 1.0, 0.3333, 0.269], ["Lu", 0.0105, 0.1946, 0.9309], ["Lu", 0.3338, 0.4769, 0.9307], ["O", 0.1575, 0.3248, 0.6665], ["O", 0.0553, 0.1461, 0.7813], ["Lu", 0.1648, 0.6694, 0.9352], ["O", 0.4959, 0.5138, 0.6676], ["O", 0.01, 0.1107, 0.8413], ["O", 0.4869, 0.5282, 0.7275], ["Lu", 0.6945, 0.202, 0.8752], ["Lu", 0.1678, 0.6859, 0.6925], ["Lu", 0.5056, 0.7217, 0.869], ["O", 0.2446, 0.0441, 0.781], ["Lu", 0.6249, 0.4687, 0.7579], ["Hf", 0.1343, 0.5082, 0.8718], ["Lu", 0.1114, 0.4823, 0.7525], ["O", 0.6684, 0.3387, 0.9039], ["O", 0.4284, 0.8533, 0.8433], ["O", 0.5744, 0.6203, 0.7858], ["Lu", 0.4336, 0.188, 0.8107], ["O", 0.3999, 0.3279, 0.898], ["O", 0.8411, 0.126, 0.7238], ["O", 0.6876, 0.8491, 0.9039], ["O", 0.8279, 0.5771, 0.7884], ["O", 0.8238, 0.1249, 0.8983], ["Hf", 0.8233, 0.4172, 0.8126], ["O", 0.9127, 0.8485, 0.7834], ["O", 0.2968, 0.6835, 0.895], ["O", 0.5244, 0.0146, 0.9579], ["O", 0.9999, 0.5204, 0.6675], ["O", 0.3164, 0.6364, 0.9573], ["O", 0.6566, 0.3305, 0.9613], ["O", 0.9327, 0.8248, 0.8495], ["Lu", 0.948, 0.2182, 0.8111], ["O", 0.5334, 0.0398, 0.7258], ["O", 0.3121, 0.5597, 0.8433], ["O", 0.7718, 0.0588, 0.7828], ["O", 0.6561, 0.323, 0.6673], ["O", 0.2821, 0.5219, 0.7842], ["O", 0.9867, 0.5257, 0.8974], ["Lu", 0.3356, 0.9357, 0.7564], ["O", 0.449, 0.8076, 0.7815], ["Lu", 0.0789, 0.997, 0.8131], ["Hf", 0.5906, 0.4446, 0.8778], ["Hf", 0.9614, 0.6796, 0.8731], ["O", 0.3046, 0.2871, 0.8349], ["O", 0.5217, 0.5867, 0.9019], ["O", 0.1592, 0.7179, 0.7764], ["Lu", 0.5998, 0.9641, 0.8128], ["O", 0.2534, 0.0257, 0.8446], ["O", 0.1495, 0.3761, 0.8993], ["Lu", 0.1453, 0.9761, 0.9357], ["Lu", 0.3059, 0.8935, 0.8756], ["O", 0.5428, 0.0264, 0.8994], ["O", 0.652, 0.3233, 0.7261], ["Lu", 0.6936, 0.1874, 0.7581], ["O", 0.5193, 0.0264, 0.6682], ["O", 0.671, 0.8344, 0.6676], ["O", 0.7744, 0.6179, 0.9011], ["O", 0.0048, 0.4179, 0.8355], ["Lu", 0.9789, 0.7125, 0.7548], ["Lu", 0.2681, 0.6938, 0.8125], ["Hf", 0.4765, 0.6802, 0.7533], ["Lu", 0.819, 0.4866, 0.9358], ["O", 0.315, 0.0635, 0.902], ["O", 0.1767, 0.3273, 0.9594], ["O", 0.9951, 0.5071, 0.9593], ["O", 0.4126, 0.3409, 0.7807], ["O", 0.9147, 0.3583, 0.7782], ["O", 0.3132, 0.6508, 0.6672], ["O", 0.6521, 0.8244, 0.7308], ["Lu", 0.8666, 0.9687, 0.8724], ["O", 0.7968, 0.5265, 0.8471], ["O", 0.8126, 0.6452, 0.6678], ["O", 0.1487, 0.3354, 0.7252], ["O", 0.0274, 0.0278, 0.6677], ["O", 0.3383, 0.1464, 0.6676], ["O", 0.8163, 0.6625, 0.9586], ["Lu", 0.4934, 0.1718, 0.9332], ["O", 0.0015, 0.5563, 0.726], ["O", 0.746, 0.1928, 0.8298], ["O", 0.1305, 0.6985, 0.8495], ["O", 0.0703, 0.0747, 0.8995], ["Hf", 0.2501, 0.1697, 0.8744], ["O", 0.5187, 0.532, 0.9586], ["Lu", 0.8228, 0.4874, 0.6945], ["O", 0.9984, 0.0171, 0.958], ["Hf", 0.509, 0.1742, 0.6948], ["O", 0.8422, 0.1485, 0.6673], ["O", 0.1041, 0.8041, 0.9035], ["O", 0.3363, 0.1242, 0.7228], ["Hf", 0.0072, 0.1799, 0.6935], ["O", 0.5602, 0.5583, 0.8436], ["Hf", 0.6729, 0.6891, 0.934], ["Lu", 0.3209, 0.4898, 0.6927], ["O", 0.1546, 0.8487, 0.7232], ["O", 0.175, 0.8305, 0.9614], ["Hf", 0.6679, 0.9951, 0.9318], ["O", 0.5475, 0.2715, 0.8524], ["O", 0.6467, 0.3217, 0.7891], ["O", 0.6625, 0.8386, 0.9596], ["O", 0.7853, 0.623, 0.7276], ["Hf", 0.1698, 0.9968, 0.6928], ["Lu", 0.6619, 0.9857, 0.6949], ["Lu", 0.231, 0.2057, 0.7528], ["O", 0.3227, 0.1427, 0.9597], ["Hf", 0.3941, 0.4688, 0.8135], ["O", 0.3047, 0.6403, 0.7268], ["Lu", 0.8686, 0.983, 0.7542], ["Lu", 0.665, 0.6707, 0.6942], ["O", 0.1669, 0.848, 0.6657], ["Lu", 0.7583, 0.6998, 0.8177], ["O", 0.0527, 0.0517, 0.7226], ["O", 0.503, 0.0618, 0.7874], ["O", 0.8228, 0.1459, 0.9574], ["O", 0.6912, 0.8545, 0.8394]]}, "definitions": "The barrier for holes is the channel's valence edge less the insulator's, and that for electrons is the insulator's conduction edge less the channel's. By our own rule, the glass's valence edge passes over one filled level for every 20 anions, which in oxides usually puts it 0.2 to 0.7 eV under the highest, and with nitrogen can put it further. Its conduction edge passes over up to as many empty levels that are spread over fewer than ten atoms.", "run_times": ["r²SCAN and HSE06 on the channel's crystal (4 atoms): 11 s on 16 vCPUs (Intel Xeon).", "melt, quench and vibrations of the glass with PET-MAD, 6 runs (98 atoms): 1,496 to 2,487 s each on 4 vCPUs (AMD EPYC, Intel Xeon).", "r²SCAN relaxation of the glass in the DFT code, 6 runs (98 atoms): 164 to 827 s each on 16 vCPUs (AMD EPYC, Intel Xeon).", "levels of the glass in the DFT code, once with HSE06 and twice with dielectric-dependent PBE0, 6 runs (98 atoms): 479 to 1,295 s each on 16 vCPUs (AMD EPYC, Intel Xeon).", "melt and quench of the insulator on the channel with PET-MAD, 10 runs (283 atoms): 950 to 2,119 s each on 16 vCPUs (AMD EPYC, Intel Xeon).", "r²SCAN relaxation of the stack in the DFT code, 10 runs (373 atoms): 383 to 967 s each on 16 vCPUs (AMD EPYC, Intel Xeon)."]}